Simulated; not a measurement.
{"step": "CH3N(CH2)CH3* → CH3N(CH)CH3* + H*", "face": "δ-Ni₂Si(100)", "about": "Part of a network of reactions for the thermal atomic layer deposition of Ni2Si on itself. The slab was cut from the crystal at rev-vdW-DF2's lattice (a = 5.016, b = 3.715, c = 7.040 Å), and is 6.9 Å thick, with its lowest 44% of atoms held and Ni outermost. In rev-vdW-DF2 it had the lowest surface energy, by only 1 to 3%, of 57 endings of 9 low-index faces that aren't polar, each in its smallest cell, at chemical potentials midway between those of the film's equilibria with its two neighbouring solids. In rev-vdW-DF2's tests of this slab with Cl, CO and an adatom, a finer k-mesh than the energies' moved an energy of adsorption by up to 0.007 eV (0.5%), a wider cell (where the site was the same) by 0.009 eV (0.7%), and more held layers by 0.07 eV (5.0%), where the percentages are of those energies' mean size. The film is taken to be this form of the crystal, though it may grow in another, or be amorphous.", "method": "Plane-wave PAW DFT in our DFT code. rev-vdW-DF2 made the structures and vibrations, from starts that learned potentials proposed, and r²SCAN+rVV10, optB88-vdW and RPBE are single points on those structures. optB88-vdW is close kin to rev-vdW-DF2, so their agreement shows little, and RPBE has no dispersion, so it binds large fragments too weakly. A star marks what is adsorbed. Each fragment is alone in its cell on a clean face, where a film that grows is crowded and rough. Energies are electronic, with no zero-point energy unless they say so. The slab is Ni48Si24, with its lowest 32 atoms held, in a cell of 1.05 nm² by 25 Å, with a dipole correction. Its k-mesh is 2×2 shifted for structures and 3×3 for energies, which are extrapolated from a Gaussian smearing of 0.2 eV. Each energy had a search for lower electronic states. rev-vdW-DF2's also tested for a magnet, and the other methods have spin only where it found one. Wavenumbers are with the slab held still, so by the reduced mass the stretch of a bond to one of its atoms is too low, by up to about half where that atom is much the lighter. Reactants and products are each at their lowest found, and apart, from runs that aren't among those timed here. Atoms count as bonded within 1.22 times the sum of their covalent radii plus 0.1 Å, and hollows of different stacking aren't told apart.", "search": "The learned potential PET-MAD began 18 scans and 40 guesses with the bonds half made, and refined the lowest, which it also tried at 24 other places. Another learned potential climbed from 32 copies of the lowest tops. DFT tried 2 of the lowest paths, and a lower one may exist. Moves between sites and conformers are taken to be faster than the step. One calculator jumped between all these structures, which is the likely cause of any warning on its trajectory's energy.", "known_errors": ["Against 15 barriers of small molecules on Ru, Rh, Ir and NiAl, derived from measurements (three are those of functionals that match molecular beams, one of them RPBE), the mean absolute error was 0.41 eV (46% of the mean size) in rev-vdW-DF2, 0.50 (55%) in r²SCAN+rVV10, 0.35 (39%) in optB88-vdW and 0.16 (18%) in RPBE. On average rev-vdW-DF2 put the 7 from the gas 0.56 eV (77%) too low, the 5 splittings on the surface 0.29 eV (31%) too low and the 3 recombinations 0.28 eV (22%) too high. In rev-vdW-DF2, 29 differences between them of over 0.2 eV (0.87 on average) were 58% off, and 86% had the right sign. So rev-vdW-DF2 missed our pass mark (0.2 eV and 25%, with differences under 50% off and 85% right in sign). RPBE met it. Trends between faces are barely tested. No measured case had a halogen, a precursor or a large ligand, or was on Mo or a silicide.", "A random 162 steps were searched again on PET-MAD alone, about three times as hard and from another seed. In rev-vdW-DF2 its top was over 0.1 eV lower (about 14% of a typical barrier) in 24, and that much higher in 11. Only 10 of the lower ones were converged saddles that lead to the products, and those were at most 0.5 eV lower.", "As a test of the program alone, VASP made r²SCAN+rVV10 single points on the same structures for 1099 steps of smaller fragments without spin. Its barriers differed from our DFT code's by a mean 0.004 eV (0.6% of their mean size), and by at most 0.03."], "outcome": "The top is a saddle that was converged on DFT's forces, with a negative curvature along its mode. DFT relaxations from its two sides gave the structures before and after it. Those could stop at 0.05 eV/Å, so either may be a shelf and no true minimum.", "top_above_the_reactants_eV": {"rev-vdW-DF2": 0.82, "r²SCAN+rVV10": 0.8, "optB88-vdW": 0.9, "RPBE": 0.94, "range": "0.14 eV, 16% of their mean size (0.10 eV without RPBE)"}, "reaction_energy_eV": {"rev-vdW-DF2": 0.47, "r²SCAN+rVV10": 0.5, "optB88-vdW": 0.49, "RPBE": 0.2, "range": "0.30 eV, 72% of their mean size (0.03 eV without RPBE)", "signs": "agree"}, "rates": {"about": "By transition-state theory, at kT/h over the highest in free energy of the top and the two sides, with no tunnelling, diffusion or count of equivalent paths. Where two fragments meet, a constant is per site, and is to be multiplied by both coverages. The adsorbate's atoms vibrate harmonically on a rigid slab, with imaginary modes and those under 50 cm⁻¹ raised to that, which understates the entropy of what is loosely bound.", "°C": [200, 300, 400], "forward": {"rev-vdW-DF2_zero_point_change_to_the_top_eV": -0.14, "rev-vdW-DF2_prefactor_over_the_top_at_300_°C_per_s": "4.0e+12", "log10_rate_constant_per_s": {"rev-vdW-DF2": [5.3, 6.6, 7.5], "r²SCAN+rVV10": [5.5, 6.8, 7.7], "optB88-vdW": [4.5, 6.0, 7.0], "RPBE": [4.0, 5.6, 6.7], "range": [1.5, 1.2, 1.0], "range_without_RPBE": [1.0, 0.8, 0.7]}}, "backward": {"rev-vdW-DF2_zero_point_change_to_the_top_eV": 0.0, "rev-vdW-DF2_prefactor_over_the_top_at_300_°C_per_s": "2.3e+11", "log10_rate_constant_per_s": {"rev-vdW-DF2": [7.6, 8.3, 8.7], "r²SCAN+rVV10": [8.2, 8.7, 9.1], "optB88-vdW": [7.1, 7.8, 8.4], "RPBE": [3.5, 4.9, 5.8], "range": [4.7, 3.8, 3.3], "range_without_RPBE": [1.1, 0.9, 0.7]}}}, "in_rev-vdW-DF2": {"apart": {"CH3N(CH2)CH3*": "C to 1 Ni; N to 1 Ni", "CH3N(CH)CH3*": "C to 1 Ni", "H*": "H to 2 Ni"}, "along_the_path": {"before": {"eV_against_the_top_on_the_structures_mesh": -0.49, "parting_C1–H2_Å": 1.14, "bonded": "C to 2 Ni; N to 1 Ni"}, "top": {"eV_against_the_top_on_the_structures_mesh": 0.0, "parting_C1–H2_Å": 1.8, "bonded": "C to 2 Ni; H to 1 Ni; N to 1 Ni"}, "after": {"eV_against_the_top_on_the_structures_mesh": -0.15, "parting_C1–H2_Å": 2.8, "bonded": "C to 2 Ni; H to 1 Ni and 1 Si; N to 1 Ni"}}, "at_the_top": {"bonds_to_the_slab_Å": {"C1–Ni(s)": [1.91, 2.02], "H2–Ni(s)": [1.5], "N4–Ni(s)": [2.04]}, "own_bonds_Å": {"C1–N4": 1.41, "N4–C5": 1.48, "N4–C9": 1.47}, "bader_charge_e": -0.13, "bader_charges_e": {"C1": 0.14, "N4": -1.01, "C5": 0.31, "C9": 0.31}, "work_function_eV": {"clean": 4.95, "with_it": 3.9}, "d_band_centre_of_the_bonded_atoms_when_clean_eV": -1.34, "largest_move_of_a_slab_atom_Å": 0.54, "wavenumbers_cm-1": "549i 76 112 144 208 217 240 271 349 414 430 491 623 811 877 1006 1043 1078 1128 1135 1267 1294 1386 1412 1421 1428 1442 1450 1818 2906 2921 2992 3007 3013 3050 3052", "structure_Å": "C1 0.00 0.00 1.27; H2 -0.85 1.55 1.62; H3 -0.69 -0.77 1.64; N4 1.21 -0.02 2.00; C5 1.33 -1.04 3.05; H6 0.85 -0.69 3.98; H7 2.40 -1.23 3.24; H8 0.86 -1.97 2.71; C9 1.87 1.24 2.38; H10 1.42 1.60 3.33; H11 1.71 2.00 1.60; H12 2.94 1.07 2.51; Ni(s) 1.49 -0.70 0.09; Ni(s) -0.73 1.34 0.13"}}, "run_times": ["a search for a fragment's poses with the learned potential PET-MAD (84 atoms): 793 s on 16 vCPUs (Intel Xeon).", "a search for a step's saddles with the learned potential PET-MAD (84 atoms): 850 s on 16 vCPUs (Intel Xeon).", "rev-vdW-DF2 search for a saddle and its ends in our DFT code, with the learned potential PET-MAD choosing the steps (84 atoms): 515 s on 16 vCPUs (AMD EPYC).", "rev-vdW-DF2 relaxation of a slab in our DFT code (72 atoms): 23 s on 16 vCPUs (AMD EPYC).", "rev-vdW-DF2 single point on a slab in our DFT code, with a search for lower electronic states, 3 runs (72 to 84 atoms): 17 to 263 s each on 16 vCPUs (AMD EPYC).", "r²SCAN+rVV10 single point on a slab in our DFT code, with a search for lower electronic states, 2 runs (72 to 84 atoms): 100 to 178 s each on 16 vCPUs (AMD EPYC).", "optB88-vdW single point on a slab in our DFT code, with a search for lower electronic states, 2 runs (72 to 84 atoms): 37 to 71 s each on 16 vCPUs (AMD EPYC, Intel Xeon).", "RPBE single point on a slab in our DFT code, with a search for lower electronic states, 2 runs (72 to 84 atoms): 30 to 45 s each on 16 vCPUs (AMD EPYC).", "searches for saddles and their ends with a learned potential, and not DFT (84 atoms): 15 s on one shared H100.", "rev-vdW-DF2 force constants of an adsorbate by finite differences in our DFT code, 2 runs (84 atoms): 615 to 842 s each on 16 vCPUs (AMD EPYC, Intel Xeon)."]}